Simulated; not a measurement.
{"formula": "ScMn2CP", "space_group": "Cmcm", "property": "altermagnetism and spin splitting", "method": {"name": "r²SCAN", "program": "dft", "known_error": "Its classing of a given order agreed with a second analysis for all 137 antiferromagnets in our tests, so it is as sure as the calculated order and structure."}, "notes": ["The remaining notes are on the crystal's structure and ground state.", "r²SCAN can give a metal moments that are too large, or that the real one lacks, and can choose the wrong order."], "values": {"is_altermagnet": false, "largest_spin_moment_within_a_sphere_μB": 1.96, "best_other_order_less_best_altermagnet_meV_per_magnetic_atom": -59}, "structure": {"cell": {"a": 3.464, "b": 10.774, "c": 6.774}, "sites": [["Sc", "4c", 0, 0.4654, 0.25], ["Mn", "8f", 0, 0.1659, 0.0538], ["C", "4a", 0, 0, 0], ["P", "4c", 0, 0.7364, 0.25]], "relaxed_in": "r²SCAN", "starting_structure": "a calculated one from the Alexandria database"}, "ground_state": {"method": "r²SCAN", "program": "dft", "energy_above_hull_meV_per_atom": 58, "magnetic_order": "antiferromagnetic"}, "notes_on_the_results": {"notes": ["In the calculated order, spins are opposed in all of the Mn–Mn pairs at 2.61 Å and in all at 2.66 Å. The real crystal's pattern can be another.", "It isn't an altermagnet, since an inversion takes one spin's atoms to the other's, which makes the two spins' bands the same at every k-point. Of the orders that were searched, the best altermagnet lies 59 meV per Mn higher. That compares the best order of each sort on the structure and k-points of the search's rougher runs, and so leaves out what each gains by relaxing."]}}